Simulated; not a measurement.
{"what": "The passage of one Y atom through monolayer 1H-TaS₂ with one S vacancy in the upper face.", "series": ["Metals through monolayer 1H-TaS₂ with one S vacancy in the upper face (the metal changes)", "Y through openings in monolayer 1H-TaS₂ (the opening changes)", "Y through sheets with one chalcogen vacancy in the upper face (the sheet changes)"], "method": "Plane-wave PAW DFT in our DFT code, with a smooth cutoff about 330 eV, Gaussian smearing of 0.1 eV, a dipole correction and a search for lower electronic states at each minimum and top. Structures, and every value that names no other method, are from rev-vdW-DF2 on a shifted 2×2 k-mesh, at its own lattice constant. The values of r²SCAN+rVV10, RPBE are single points at those structures, and not their own minima or saddles. RPBE has no dispersion. In our tests r²SCAN+rVV10 made cells of this sheet magnetic with no guest, which is probably false and makes that method's values noisy. Each value under energies includes the change that rev-vdW-DF2 gave on a shifted 4×4 k-mesh. The periodic cell is neutral, with one guest, and the sheet free-standing, with no substrate, metal film or field. Energies are static, with no zero-point or thermal terms, and with collinear spin and no spin–orbit coupling.", "search": "The learned potential PET-MAD-S 1.6 proposed the structures: it dropped the atom on up to ten spots of each face (or of one, where they're alike) and put it at 16 random places in the sheet, all within 2.5 Å of the defect's middle, and relaxed 15 ways through, of which 2 had their minima relaxed in DFT. The minima and tops given here were then relaxed in rev-vdW-DF2, with every atom free and the cell fixed, the tops by a climbing elastic band. The atom was also dropped into the widest channel in rev-vdW-DF2 itself. The path is the lowest over all those hops, which may be joined through copies by symmetry. Hops that looked far lower than the highest weren't climbed. No path was tried on which the atom stays behind in place of one of the sheet's, so a lower route may exist.", "lab_check": "The barriers are unchecked, as we found no measured one for a metal's passage through a known opening. Against related measurements, mostly on supported sheets or bulk crystals, r²SCAN+rVV10 missed two of our marks. Taking a top under the free atom's energy plus 0.3 eV as passable, it gave 4 of 5 reported outcomes (3 of them inferred with DFT's help), but not the only one that was blocked, Au at bilayer silica. For K on graphene it gave a binding 46% (0.46 eV) stronger, and a height just over 7% lower, than those on graphite, against marks of 25% and 7%. It met our marks on 6 bond lengths in graphene's holes (1.2% off on average; 4 are EXAFS fits of N-doped carbon powders) and on adatoms' sites and magnetism (5 of 6 right, but not Co's site).", "known_errors": "The search can miss a lower path or minimum. A second one, with other random starts and twice the effort, moved 5 of 58 random cases' barriers by over 0.1 eV: one down by 0.4 eV (53%), and four up by 8 to 14%. Another learned potential led DFT to a barrier over 0.1 eV lower in 2 of 27 (by 4 to 5%), and to such a deeper minimum in 1 of 28 (by 7% of its binding). Cells about twice as large moved 10 barriers by 0.05 eV on average (1.5% of their mean, but 45% of the smallest), and their binding energies by up to 7%, though the cases that depend most on the k-mesh weren't among them. In 4 cases VASP, on the same structures, differed by up to 0.02 eV in the barrier (at most 8%) and up to 0.13 eV in the binding energy (29% of that one).", "definitions": "A minimum counts if the guest has pulled none of the sheet's atoms from its place and lies within 3.3 Å of the defect's axis, or else only where no other was found. A landing is the lowest such one that an atom dropped from that side relaxed into, which can lie within the sheet, or at which the proposed paths stopped at over 2.1 Å from the middle on that side, if the way from there has the same top. A barrier is the path's top over that landing, so it leaves out the energy to get away again afterwards. The binding energy is the free atom's and the empty sheet's, less that of the deepest minimum that counts, which needn't lie on the path. A height is over the sheet's middle plane, as that lies about the atom. The solid metal is hcp Y.", "empty_sheet": {"cell": "Ta16S31", "unstrained_lattice_constant_A": 3.325, "faces_are_alike": false, "widest_straight_channel_radius_to_the_nuclei_A": 1.9, "cell_moment_muB": {"rev-vdW-DF2": 0.0, "r²SCAN+rVV10": 0.07, "RPBE": 0.0}, "work_function_of_the_upper_face_eV": 5.92, "about": "This is the lowest form that was found from starts near the plain cut. One whose atoms have hopped to other sites could be lower.", "largest_move_as_the_opening_relaxed_A": 0.66}, "free_atom_moment_muB": {"rev-vdW-DF2": 1.0, "r²SCAN+rVV10": 1.0, "RPBE": 1.0}, "energies": {"barrier_from_above_eV": {"rev-vdW-DF2": 3.38, "r²SCAN+rVV10": 3.41, "RPBE": 3.41}, "barrier_from_below_eV": {"rev-vdW-DF2": 3.28, "r²SCAN+rVV10": 3.4, "RPBE": 3.27}, "binding_energy_eV": {"rev-vdW-DF2": 5.94, "r²SCAN+rVV10": 5.97, "RPBE": 5.31}, "top_over_the_free_atom_eV": {"rev-vdW-DF2": -2.56, "r²SCAN+rVV10": -2.56, "RPBE": -1.9}, "deepest_minimum_over_the_solid_metal_eV": {"rev-vdW-DF2": -1.71}, "top_over_the_solid_metal_eV": {"rev-vdW-DF2": 1.68}, "deepest_minimum_over_an_adatom_on_the_perfect_sheet_eV": {"rev-vdW-DF2": 0.72, "r²SCAN+rVV10": 0.55, "RPBE": 0.56}, "top_over_an_adatom_on_the_perfect_sheet_eV": {"rev-vdW-DF2": 4.11, "r²SCAN+rVV10": 3.96, "RPBE": 3.97}}, "agreement": {"barrier_from_above": "The 3 functionals span 0.03 eV (1% of rev-vdW-DF2's value), and agree on the sign.", "binding_energy": "The 3 functionals span 0.66 eV (11% of rev-vdW-DF2's value), and agree on the sign.", "top_over_the_free_atom": "The 3 functionals span 0.66 eV (26% of rev-vdW-DF2's value), and agree on the sign."}, "rates": {"about": "log₁₀ of the passages a second of an atom at the upper landing, by Arrhenius's law with an assumed, and not calculated, attempt frequency of 10¹³ per second. It leaves out getting away on the far side, and the atom's leaving by easier ways.", "at_100_C": {"rev-vdW-DF2": -32.7, "r²SCAN+rVV10": -33.1, "RPBE": -33.1, "spread_in_decades": 0.4}, "at_400_C": {"rev-vdW-DF2": -12.3, "r²SCAN+rVV10": -12.5, "RPBE": -12.5, "spread_in_decades": 0.2}}, "landing_from_above": {"height_A": 2.5, "nearest_neighbours_A": {"S": [2.59, 2.59], "Ta": [3.07, 3.08, 3.71]}, "guest_hirshfeld_moment_muB": 0.0, "guest_bader_charge_e": 1.5, "largest_move_of_a_sheet_atom_A": 0.83, "cell_moment_muB": {"rev-vdW-DF2": 0.0, "r²SCAN+rVV10": 0.12, "RPBE": 0.0}, "work_function_of_the_upper_face_eV": 5.03}, "landing_from_below": {"height_A": -2.92, "nearest_neighbours_A": {"S": [2.46, 2.48, 2.48], "Ta": [3.46, 3.46, 3.5]}, "guest_hirshfeld_moment_muB": 0.0, "guest_bader_charge_e": 1.74, "largest_move_of_a_sheet_atom_A": 0.85, "cell_moment_muB": {"rev-vdW-DF2": 0.0, "r²SCAN+rVV10": 1.2, "RPBE": 0.0}, "work_function_of_the_upper_face_eV": 6.0}, "top_of_the_path": {"height_A": -0.08, "nearest_neighbours_A": {"S": [2.53, 2.56, 2.59, 2.64, 3.02], "Ta": [3.18, 3.27, 3.3, 3.48]}, "guest_hirshfeld_moment_muB": 0.0, "guest_bader_charge_e": 1.7, "sheet_bonds_opened": ["S–Ta from 2.38 to 4.48 Å", "S–Ta from 2.50 to 4.67 Å", "S–Ta from 2.42 to 4.56 Å", "S–Ta from 2.49 to 4.20 Å"], "sheet_bonds_made": ["S–Ta from 5.07 to 2.62 Å", "S–Ta from 3.88 to 2.46 Å"], "largest_move_of_a_sheet_atom_A": 2.51, "cell_moment_muB": {"rev-vdW-DF2": 0.0, "r²SCAN+rVV10": 0.0, "RPBE": 0.0}, "work_function_of_the_upper_face_eV": 5.51, "energy_of_bending_the_sheet_alone_eV": 5.11}, "path": {"about": "From above to below, in rev-vdW-DF2, without the finer mesh. Energies count from the landing from above, and the images' include the smearing's entropy.", "steps": [{"minimum_eV": 0.0, "height_A": 2.5, "nearest_neighbours_A": {"S": [2.59, 2.59], "Ta": [3.07, 3.08, 3.71]}}, {"hop": "not climbed, as it looked far lower than the highest"}, {"minimum_eV": 0.19, "height_A": 1.92, "nearest_neighbours_A": {"S": [2.59, 2.59, 2.63], "Ta": [3.24, 3.29, 3.73]}}, {"hop": "climbed", "top_eV": 3.45, "images_height_A": [1.91, 1.79, 1.63, 1.22, 0.81, -0.08, -0.78, -1.68, -1.86], "images_eV": [0.18, 0.98, 1.51, 1.79, 2.68, 3.45, 3.28, 2.91, 2.39], "images_cell_moment_muB": [0, 0, 0, 0, 0, 0, 0, 0, 0]}, {"minimum_eV": 2.39, "height_A": -1.86, "nearest_neighbours_A": {"S": [2.56, 2.65, 2.66, 2.8, 2.92], "Ta": [3.22, 3.75, 3.78]}}, {"hop": "climbed", "top_eV": 2.7, "images_height_A": [-1.86, -1.87, -1.91, -1.47, -1.0, -0.75, -0.82], "images_eV": [2.39, 2.58, 2.7, 2.7, 2.62, 2.55, 2.49], "images_cell_moment_muB": [0, 0, 0, 0, 0, 0, 0]}, {"minimum_eV": 2.48, "height_A": -0.82, "nearest_neighbours_A": {"S": [2.6, 2.67, 2.78, 2.8, 2.89, 2.89], "Ta": [3.19, 3.47, 3.61, 3.73]}}, {"hop": "climbed", "top_eV": 2.71, "images_height_A": [-0.82, -1.43, -2.18, -2.3, -2.77, -2.91, -2.62, -2.32, -2.22], "images_eV": [2.49, 2.71, 2.28, 1.24, 2.11, 2.12, 1.48, 1.04, 0.19], "images_cell_moment_muB": [0, 0, 0, 0, 0, 0, 0, 0, 0], "its_dips_relaxed": [{"minimum_eV": 1.18, "height_A": -2.27, "nearest_neighbours_A": {"S": [2.57, 2.63, 2.7, 2.79], "Ta": [3.1, 3.4, 3.71]}}]}, {"minimum_eV": 0.19, "height_A": -2.22, "nearest_neighbours_A": {"S": [2.59, 2.59, 2.63], "Ta": [3.24, 3.29, 3.73]}}, {"hop": "climbed", "top_eV": 0.23, "images_height_A": [-2.22, -2.68, -2.73, -2.84, -2.92], "images_eV": [0.19, 0.19, 0.17, 0.2, 0.13], "images_cell_moment_muB": [0, 0, 0, 0, 0]}, {"minimum_eV": 0.14, "height_A": -2.92, "nearest_neighbours_A": {"S": [2.46, 2.48, 2.48], "Ta": [3.46, 3.46, 3.5]}}], "crosses_this_far_from_the_axis_A": 1.8, "higher_paths_tops_eV": [3.6]}, "structures": {"about": "Cartesian positions in Å, from rev-vdW-DF2, of the guest and of 24 of the sheet's atoms about its way.", "cell": [[13.302, 0.0, 0.0], [-6.651, 11.52, 0.0], [0.0, 0.0, 17.0]], "empty": ["Ta -1.92 1.11 -0.05", "S 0.00 0.00 -0.91", "S -1.64 2.89 1.57", "S -1.68 2.93 -1.62", "Ta 1.60 -4.81 0.00", "Ta 0.00 -2.22 -0.06", "S 1.67 -2.86 1.57", "S 1.70 -2.92 -1.63", "Ta 1.93 1.11 -0.06", "S 3.31 -0.02 1.57", "S 3.38 -0.01 -1.63", "Ta 0.00 3.83 -0.02", "S 1.64 2.88 1.57", "S 1.68 2.93 -1.63", "Ta 3.33 -1.92 -0.02", "Ta -4.97 1.02 0.00", "S -3.32 -0.02 1.57", "S -3.37 -0.01 -1.62", "Ta -1.61 -4.81 0.00", "S 0.00 -5.78 1.59", "S 0.00 -5.79 -1.59", "Ta -3.32 -1.92 -0.02", "S -1.67 -2.86 1.57", "S -1.70 -2.92 -1.63"], "landing_from_above": ["Y -0.85 -0.50 2.39", "Ta -1.65 0.95 -0.22", "S 0.02 0.03 -1.73", "S -1.56 2.73 1.54", "S -1.68 2.93 -1.63", "Ta 1.63 -4.76 0.05", "Ta 0.00 -1.88 -0.23", "S 1.58 -2.72 1.52", "S 1.69 -2.91 -1.63", "Ta 1.67 0.97 -0.15", "S 3.21 0.00 1.54", "S 3.35 0.00 -1.62", "Ta 0.01 3.82 -0.03", "S 1.60 2.78 1.54", "S 1.67 2.91 -1.62", "Ta 3.31 -1.90 -0.04", "Ta -4.94 0.95 0.03", "S -3.26 0.04 1.59", "S -3.37 -0.02 -1.61", "Ta -1.66 -4.80 0.03", "S 0.00 -5.74 1.62", "S 0.00 -5.76 -1.51", "Ta -3.32 -1.91 0.00", "S -1.60 -2.85 1.57", "S -1.71 -2.91 -1.60"], "landing_from_below": ["Y -1.69 -0.98 -2.98", "Ta -1.58 0.93 -0.10", "S 0.14 0.08 -1.74", "S -1.62 2.77 1.51", "S -1.68 2.88 -1.61", "Ta 1.69 -4.81 0.02", "Ta 0.02 -1.83 -0.10", "S 1.59 -2.80 1.51", "S 1.65 -2.90 -1.60", "Ta 1.60 0.92 -0.02", "S 3.25 0.00 1.56", "S 3.35 0.05 -1.54", "Ta 0.00 3.82 -0.03", "S 1.62 2.81 1.56", "S 1.71 2.87 -1.54", "Ta 3.30 -1.90 -0.03", "Ta -5.07 0.96 0.07", "S -3.22 0.01 1.47", "S -3.44 0.09 -1.59", "Ta -1.71 -4.88 0.07", "S 0.02 -5.73 1.61", "S 0.00 -5.79 -1.49", "Ta -3.33 -1.92 -0.04", "S -1.60 -2.80 1.47", "S -1.64 -3.03 -1.59"], "top_of_the_path": ["Y -0.68 -1.65 -0.18", "Ta -1.92 1.40 -0.03", "S -0.09 0.49 -1.45", "S -1.59 2.97 1.69", "S -1.85 3.16 -1.60", "Ta 1.55 -5.26 0.69", "Ta 1.18 -3.81 -1.61", "S 1.54 -2.83 0.64", "S 2.42 -2.37 -2.88", "Ta 1.88 1.24 -0.46", "S 3.07 -0.08 1.18", "S 3.51 0.27 -1.94", "Ta -0.02 3.97 -0.03", "S 1.58 2.79 1.42", "S 1.70 3.22 -1.75", "Ta 3.41 -1.83 -0.62", "Ta -4.95 1.02 0.19", "S -3.20 0.27 1.94", "S -3.21 -0.33 -1.14", "Ta -1.71 -4.96 0.11", "S -0.29 -5.90 1.97", "S 0.01 -5.95 -1.30", "Ta -3.77 -1.77 0.87", "S -1.91 -3.01 1.64", "S -1.15 -3.32 -2.02"]}, "run_times": ["relaxation with rev-vdW-DF2 in our DFT code (3 atoms): 9 s on 8 vCPUs (AMD EPYC).", "starting structures, relaxed by the learned potential PET-MAD-S 1.6 (47 atoms): 53 s on 4 vCPUs (AMD EPYC).", "rev-vdW-DF2 relaxations in our DFT code, with searches for lower electronic states, 28 runs (47 to 48 atoms): 70 to 292 s each on 16 vCPUs (AMD EPYC, AMD EPYC 9755, Intel Xeon).", "a search for resting places and paths, by the learned potential PET-MAD-S 1.6 (48 atoms): 1,170 s on 8 vCPUs (Intel Xeon).", "rev-vdW-DF2 climbing elastic band in our DFT code, with a search for lower electronic states at its top, 5 runs (48 atoms): 200 to 1,135 s each on 16 vCPUs (AMD EPYC, Intel Xeon).", "single points in our DFT code, with searches for lower electronic states, by rev-vdW-DF2, r²SCAN+rVV10, RPBE, 5 runs (1 to 48 atoms): 60 to 2,492 s each on 16 vCPUs (AMD EPYC, Intel Xeon).", "single points in our DFT code, with searches for lower electronic states, by rev-vdW-DF2 (47 atoms): 95 s on 16 vCPUs (Intel Xeon).", "rev-vdW-DF2 relaxation of the solid metal in our DFT code (2 atoms): 22 s on 8 vCPUs (AMD EPYC)."]}